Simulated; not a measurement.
{"formula": "EuZnGe", "space_group": "P6_3/mmc", "property": "vacancy", "of": {"defect": "Zn vacancy", "charge": 0}, "method": {"name": "r²SCAN supercell, relaxed in a fixed cell", "program": "dft", "known_error": "In 25 pure metals the vacancy's energy was 0.3 eV from the measured one on average and up to 1.1 eV off; no alloy or metallic compound was checked, and of magnetic compounds only two oxides, whose O vacancies were 0.3 and 0.9 eV too high."}, "notes": ["It is in a ferromagnetic supercell of 48 atoms that repeats every 11.3 Å.", "Without a U, a semilocal functional misjudges the 4f shell of Eu. So a vacancy that changes the number of 4f electrons may be 1 eV or more off, and in an oxide one that adds to them is probably too cheap.", "In the compound the chemical potential of Zn is at most its element's, and wherever it is lower, the vacancy costs less by as much.", "The remaining notes are on the crystal's structure and ground state.", "r²SCAN puts Eu's filled 4f levels too high, which narrows the gap of a compound of divalent Eu or closes it, and its volume can be 5% too small.", "r²SCAN can choose the wrong magnetic order in a metal."], "structure": {"cell": {"a": 4.279, "c": 8.6}, "sites": [["Eu", "2a", 0, 0, 0], ["Zn", "2c", "1/3", "2/3", 0.25], ["Ge", "2d", "1/3", "2/3", 0.75]], "relaxed_in": "r²SCAN", "starting_structure": "a calculated one from the Materials Project"}, "values": {"formation_energy_with_its_atom_put_in_its_element_eV": 1.21, "the_same_with_no_atom_moved_eV": 1.36, "element_as": "hcp Zn (space group P6_3/mmc)", "change_of_net_moment_muB": -1.6}, "ground_state": {"method": "r²SCAN", "program": "dft", "energy_above_hull_meV_per_atom": 0, "magnetic_order": "ferromagnetic"}, "notes_on_the_results": {"notes": ["Relaxing moves the nearest atoms: 3 Ge by 0.01 Å outwards.", "A learned potential (PET-OMat) gave DFT its first guess, and found no other low minimum by pushing the atoms around this vacancy."]}, "run_times": {"this_property": ["The learned potential PET-OMat, relaxations of a supercell with a vacancy (47 atoms, 1 defect position): 32 s on 16 vCPUs (AMD EPYC).", "r²SCAN relaxation in a fixed cell, 2 runs (16 k-points, spin-polarised, 4 steps): 90 s (47 atoms) and 3.4 min (48 atoms) on 16 vCPUs (Intel Xeon).", "r²SCAN single point, 2 runs (6 atoms, spin-polarised): 23 s (128 k-points) and 68 s (1,000 k-points) on 4 vCPUs (Intel Xeon).", "r²SCAN single point, 2 runs (47 atoms, spin-polarised): 2.0 min (16 k-points) and 6.0 min (5×5×5 k-mesh) on 16 vCPUs (Intel Xeon).", "Together these used 3.7 vCPU-hours.", "Its runs, timed or not, include those on the perfect crystal, but not any shared ones behind its element's energy."]}}